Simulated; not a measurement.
{"formula": "Tl2CdSnCl6", "space_group": "R-3", "property": "effective masses", "method": {"name": "r²SCAN+rVV10 without spin–orbit coupling or phonons, as the bare bands' conductivity masses, averaged over each edge's carriers at 300 K", "program": "The DFT code and BoltzTraP2 26.3.1", "known_error": "In our tests against HSE06 with spin–orbit coupling, r²SCAN's mean masses were 8% off for the electrons of 12 semiconductors and 13% off for the holes of nine, which were mostly too light."}, "notes": ["A carrier's mass is the harmonic mean over directions.", "The distance to the next band is the least at one k-point, among the states within 0.1 eV of the edge.", "Spin–orbit coupling on its heavy atoms can change the masses markedly.", "Coordinates of k are in the reciprocal axes of the conventional cell.", "The remaining notes are on the crystal's structure and ground state.", "Without spin–orbit coupling, the gap in r²SCAN+rVV10 of a halide of Tl or Pb is typically about 10% too narrow."], "caution": "The crystal's structure or ground state is in some doubt; see the notes after the results.", "structure": {"cell": {"a": 7.581, "c": 17.45}, "sites": [["Tl", "6c", 0, 0, 0.2373], ["Cd", "3a", 0, 0, 0], ["Sn", "3b", 0, 0, 0.5], ["Cl", "18f", 0.02, 0.4281, 0.7515]], "relaxed_in": "r²SCAN+rVV10", "starting_structure": "a calculated one from the Alexandria database"}, "values": {"electron_mass_mₑ": 0.46, "electron_masses_by_direction_mₑ": {"in the ab plane": 0.44, "along c": 0.51}, "electron_density_of_states_mass_mₑ": 0.98, "effective_density_of_conduction_states_at_300_K_per_cm3": 2.4e+19, "conduction_bottom_at": "zone-boundary point k = (0.5, 0, 0.5)", "distance_to_the_next_conduction_band_eV": 1.04, "hole_mass_mₑ": 0.95, "hole_masses_by_direction_mₑ": {"in the ab plane": 0.9, "along c": 1.1}, "hole_density_of_states_mass_mₑ": 2.7, "effective_density_of_valence_states_at_300_K_per_cm3": 1.1e+20, "valence_top_at": "zone-boundary point k = (0, 0.5, 1)", "distance_to_the_next_valence_band_eV": 1.22}, "ground_state": {"method": "r²SCAN+rVV10", "program": "dft", "energy_above_hull_meV_per_atom": 49, "magnetic_order": "none"}, "notes_on_the_results": {"notes": ["The remaining notes are on the crystal's structure and ground state.", "The crystal's relaxation moved far from the starting structure.", "The crystal's relaxation began in space group R3 with 10 atoms in the primitive cell, and ended within 0.03 Å of the higher symmetry of space group R-3."]}, "run_times": {"this_property": ["r²SCAN+rVV10 single point with band energies (10 atoms, 50 k-points, bands at 40 k-points): 23 s on 4 vCPUs (Intel Xeon).", "r²SCAN+rVV10 single point with band energies, 5 runs (10 atoms, 50 k-points): from 28 s (bands at 222 k-points) to 37 s (bands at 320 k-points) on 16 vCPUs (Intel Xeon), summing to 2.8 min.", "BoltzTraP2, band interpolation and Boltzmann transport (10 atoms, 2 bands, 752 irreducible k-points): 28 s on 4 vCPUs (AMD EPYC).", "Together these used 49 vCPU-minutes."]}}